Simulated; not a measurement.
{"formula": "Ge0.738Si0.262O2", "space_group": "P4_2/mnm", "property": "random alloy", "of": {"alloy": "Ge1-xSixO2", "x": 0.262}, "method": {"name": "r²SCAN on a special quasirandom cell of 126 atoms, at 0 K and without the entropy of mixing; the gap is HSE06's without spin–orbit coupling, self-consistent on one k-point, plus what a dense mesh adds in the end members, and with degenerate band edges averaged", "program": "The DFT code, and icet 4.0 for the arrangement", "known_error": "In our tests on crystals other than halides to which it gave 4 to 6 eV, HSE06 missed 14 measured band gaps by 0.4 eV on average, nearly always too narrow, and 28 edges of absorption by as much, either way; in 15 alloys, mostly of tetrahedral semiconductors, its bowing was 0.2 eV off on average."}, "notes": ["The distances are means over each shared site's 6 nearest atoms.", "The formation energy is relative to diamond Si, diamond Ge and O₂ molecules.", "Our list of phases has no other structure of this formula, so none was compared."], "values": {"band_gap_eV": 4.42, "band_gap_with_spin_orbit_eV": 4.42, "gap_type": "direct", "valence_top_at": "Γ", "conduction_bottom_at": "Γ", "bowing_at_this_x_eV": 1.77, "end_members_gaps_in_this_structure_eV": {"GeO2": 3.74, "SiO2": 7.66}, "mixing_energy_meV_per_atom": 17.0, "interaction_parameter_eV_per_shared_site": 0.264, "formation_energy_eV_per_atom": -2.079, "density_g_per_cm3": 5.78, "volume_Å3_per_atom": 8.9, "volume_above_vegards_law_percent": 0.1, "mean_nearest_neighbour_distances_Å": {"Ge–O": 1.88, "Si–O": 1.8}}, "structure": {"cell": {"a": 4.352, "c": 2.818}, "sites": [[{"Ge": 0.738, "Si": 0.262}, "2a", 0, 0, 0], ["O", "4f", 0.3061, 0.3061, 0]], "relaxed_in": "r²SCAN", "starting_structure": "one between the relaxed GeO2 and SiO2, both begun in the structure of GeO2, which is a measured one from the Crystallography Open Database"}, "ground_state": {"method": "r²SCAN", "program": "dft", "energy_above_hull_meV_per_atom": 54}, "notes_on_the_results": {"notes": ["Among measured and predicted phases the hull is of GeO2 (P4_2/mnm) and SiO2 (P3_221), and lies 37 meV per atom below the end members in this structure, from which the mixing energy is taken.", "The structure is the supercell's average, in GeO2's symmetry, and the atoms lie up to 0.14 Å from its sites. A learned potential took the relaxation's first steps, and DFT finished it."]}, "run_times": {"this_property": ["r²SCAN single point, 6 runs (6 atoms): from 2 s (784 k-points) to 9 s (160 k-points, spin-polarised) on 4 vCPUs, summing to 27 s.", "r²SCAN relaxation, 2 runs (6 atoms): 5 s (160 k-points, 5 steps) and 6 s (180 k-points, 4 steps) on 4 vCPUs (AMD EPYC).", "r²SCAN relaxation (126 atoms, 2×2×2 k-mesh, 5 steps): 6.0 min on 16 vCPUs (AMD EPYC).", "r²SCAN single point with band energies, 6 runs (6 atoms): from 1 s (160 k-points, bands at 3 k-points) to 6 s (180 k-points, bands at 138 k-points) on 4 vCPUs, summing to 17 s.", "r²SCAN single point with band energies (126 atoms, 1 k-point, bands at 1 k-point): 47 s on 16 vCPUs (AMD EPYC).", "The learned potential PET-MAD, first guess at the structure, which DFT may not use (6 atoms): 19 s on 4 vCPUs (Intel Xeon).", "The learned potential PET-MAD, relaxations of the shaken end members, with the choice of their supercell (126 atoms): 44 s on 4 vCPUs (Intel Xeon).", "HSE06 single point with band energies, 4 runs (6 atoms, bands at 1 k-point): from 6 s (175 k-points) to 12 s (200 k-points) on 16 vCPUs, summing to 35 s.", "icet and the learned potential PET-MAD, search for a special quasirandom structure, and its relaxation to start DFT from (126 atoms): 39 s on 4 vCPUs (Intel Xeon).", "r²SCAN+SOC single point with band energies, 2 runs (6 atoms, 21 k-points, bands at 1 k-point): 3 to 5 s each on 4 vCPUs (AMD EPYC).", "HSE06 single point with unfolded bands (126 atoms, 1 k-point, bands at 1 k-point): 5.3 min on 16 vCPUs (AMD EPYC).", "Together these used 3.6 vCPU-hours.", "Its runs, timed or not, include those on its pure end members."]}}